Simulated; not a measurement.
{"formula": "HfZnGe2", "space_group": "P4/nmm", "property": "orbital make-up of the electronic states", "method": {"name": "r²SCAN, with Löwdin's projections of the states", "program": "our DFT code", "known_error": "In our tests on 61 crystals, our DFT code and VASP agreed within 0.05 eV on a centre and 1 point on a share nine times in ten, but another choice of orbitals often changes a share by 10 to 60% of itself, and typically moves a centre by 0.1 eV, or by 0.3 for an early metal's d and 0.7 for a metal's p."}, "notes": ["Our DFT code projects the states on free atoms' orbitals, made orthogonal by Löwdin's method, and our own script averages over energy, so counts and shares are approximate.", "A shell's centre is the mean energy of the middle 80% of its filled states, over all its element's atoms, and its marks are the means around their 10% and 90% points. Its count includes its share of the bonds, so a formally empty shell has one too.", "In our tests against measurement (in arXiv:1505.05245 and arXiv:2007.11150), r²SCAN put the d states of Zn and Cd 1.6 to 3.2 eV too high.", "Energies are from the Fermi level, and states are counted down to −17 eV. A shell may have gaps between its marks, so its centre is a mean and needn't be a level. Weight in a distant band can pull a mark far out, and the centre too.", "Densities of states are of both spins, and are converged to about 5%, except beside narrow peaks and in dips. Those at the Fermi level are averaged over about 0.1 eV, so beside a steep edge they take in its tail.", "The rest of the states lies in shells that aren't named, such as most elements' outer s, or in no orbital, as between the atoms. Most metals' empty p shells aren't projected on, so their neighbours' counts and shares take in part of that weight.", "These states are calculated without spin–orbit coupling, which would split Hf 5d."], "structure": {"origin_choice": 2, "cell": {"a": 3.79, "c": 9.409}, "sites": [["Hf", "2c", 0.25, 0.25, 0.2719], ["Zn", "2a", 0.75, 0.25, 0], ["Ge", "2b", 0.75, 0.25, 0.5], ["Ge", "2c", 0.25, 0.25, 0.807]], "relaxed_in": "r²SCAN", "starting_structure": "a calculated one from the Alexandria database"}, "values": {"filled_shells": {"Hf 5d": {"electrons_per_atom": 3.3, "centre_eV": -3.22, "lower_mark_eV": -8.5, "upper_mark_eV": -1.0}, "Zn 3d": {"electrons_per_atom": 9.9, "centre_eV": -8.44, "lower_mark_eV": -8.9, "upper_mark_eV": -8.0}, "Ge 4s": {"electrons_per_atom": 1.4, "centre_eV": -9.27, "lower_mark_eV": -11.9, "upper_mark_eV": -4.4}, "Ge 4p": {"electrons_per_atom": 3.0, "centre_eV": -3.9, "lower_mark_eV": -8.5, "upper_mark_eV": -1.3}}, "states_at_the_fermi_level_per_eV_per_atom": 0.15, "mean_states_per_eV_per_atom_in_ranges_from_the_fermi_level": {"−1.5 to 0 eV": 0.24, "−0.3 to 0 eV": 0.15, "0 to 0.3 eV": 0.21, "0 to 1.5 eV": 0.4}, "shares_at_the_fermi_level_percent": {"Ge 4p": 45, "Hf 5d": 37, "Ge 4s": 7, "Zn 3d": 1, "the rest": 10}, "states_at_the_fermi_level_per_eV_per_atom_of_its_element": {"Hf 5d": 0.22, "Zn 3d": 0.005, "Ge 4s": 0.022, "Ge 4p": 0.14}}, "ground_state": {"method": "r²SCAN", "program": "our DFT code", "energy_above_hull_meV_per_atom": 6, "magnetic_order": "none"}, "notes_on_the_results": {"notes": ["Within 1.5 eV of the Fermi level the density of states, per eV and atom and averaged over about 0.1 eV, is highest (0.61) at the upper end of that range. Within 1.5 eV of the Fermi level it is lowest (0.090) at −0.05 eV."]}, "run_times": {"this_property": ["Our DFT code, r²SCAN single point with density of states (8 atoms, 324 k-points, 2,023-point k-mesh for the density of states): 37 s on 4 vCPUs (AMD EPYC)."]}}